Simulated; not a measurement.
{"formula": "Ti2FeCo", "space_group": "P4/mmm", "property": "electric field gradients and quadrupole couplings", "method": {"name": "r²SCAN", "program": "dft", "known_error": "In our tests on 74 crystals, none a known magnet or with a U, 83 quadrupole couplings lay typically 10% from the measured ones, but small ones can be far off, and in four salts with nearly degenerate d orbitals Fe's Mössbauer splittings were mostly 1.6 to 3 times too large."}, "notes": ["The gradients are for atoms at rest. Vzz is the tensor's principal value of largest size. A coupling is the size of eQVzz/h, for the isotope's tabulated quadrupole moment Q (Stone, IAEA, INDC(NDS)-0833, 2021).", "The gradients are those of the magnetic state, whose order, uneven filling of the orbitals or slight distortion can give a site a gradient or an asymmetry that the structure's symmetry forbids. Where it makes a site's atoms differ, the largest is given. An NQR line leaves out the hyperfine field of that order, which would split it.", "The remaining notes are on the crystal's structure and ground state.", "r²SCAN puts the magnetic metals Cr, Fe and Co too low in energy beside many of their compounds, so one that has been made can seem unstable, most of all where that element is among its competing phases.", "r²SCAN can give a metal moments that are too large, or that the real one lacks, and can choose the wrong order."], "caution": "Some of these results are doubtful; see the notes after them.", "structure": {"cell": {"a": 4.221, "c": 2.98}, "sites": [["Ti", "2e", 0, 0.5, 0.5], ["Fe", "1a", 0, 0, 0], ["Co", "1c", 0.5, 0.5, 0]], "relaxed_in": "r²SCAN", "starting_structure": "a calculated one from the Alexandria database"}, "values": {"sites": {"Ti": {"Vzz_1e21_V_per_m2": 0.75, "asymmetry": 0.88, "isotope": "49Ti", "quadrupole_coupling_size_MHz": 4.49, "highest_NQR_line_MHz": 0.883}, "Fe": {"Vzz_1e21_V_per_m2": -0.95, "asymmetry": 0.0}, "Co": {"Vzz_1e21_V_per_m2": 1.13, "asymmetry": 0.0, "Vzz_axis": "along c", "isotope": "59Co", "quadrupole_coupling_size_MHz": 11.4, "highest_NQR_line_MHz": 2.45}}}, "ground_state": {"method": "r²SCAN", "program": "dft", "energy_above_hull_meV_per_atom": 2, "magnetic_order": "ferrimagnetic"}, "notes_on_the_results": {"notes": ["By Löwdin's projections, Co's d orbitals hold 7.80 electrons, and dxy + dx²−y² − (dxz + dyz)/2 − dz² is +0.02, with z along the axis of Vzz. These counts move charge from anions to cations, so they compare only between sites with like neighbours, and to about 0.03 electron. A positive imbalance makes Vzz more positive, but uneven p orbitals, which aren't counted, often outweigh it.", "At Ti and Fe, a coarser mesh of k-points may change the gradient by up to a quarter, or by 0.04 × 10²¹ V/m² where it is small.", "Where the asymmetry is near 1, Vzz's sign and axis say little."]}, "run_times": {"this_property": ["r²SCAN single point with electric field gradients, 2 runs (4 atoms, spin-polarised): 70 s (7,200 k-points) and 86 s (18,772 k-points) on 16 vCPUs (Intel Xeon).", "r²SCAN single point (4 atoms, 3,872 k-points, spin-polarised): 2.2 min on 4 vCPUs (Intel Xeon).", "Together these used 50 vCPU-minutes."]}}